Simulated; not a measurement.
{"formula": "K3PuV2O8", "space_group": "P-3m1", "property": "refractive index and optical absorption", "method": {"name": "r²SCAN by independent particles, moved to HSE06's gap, without excitons, local fields, phonons or spin–orbit coupling", "program": "dft", "known_error": "In our test on PbTe, whose gap spin–orbit coupling nearly closes, this method falsely made it a solar cell of 28% efficiency."}, "notes": ["Spin–orbit coupling, which is left out, splits a partly filled f shell, and may change the gap and this spectrum markedly.", "The onsets share the error of HSE06's gap. We have no test on such magnets, and in our tests on four magnetic dioxides of actinides HSE06 missed the measured gap by 0.3 eV on average.", "The remaining notes are on the crystal's structure and ground state.", "A partly filled 5f shell has several states in r²SCAN, and a calculation can end in one that is up to 0.1 eV per atom above the lowest, with another gap and another ranking of the magnetic orders.", "r²SCAN puts the filled 5f levels of plutonium too high and the empty ones too low, so the real gap may be much wider than r²SCAN's, as it was by 1.5 to 2 eV in our tests of three dioxides.", "With spin–orbit coupling a gap in r²SCAN is usually too narrow, so it needn't be nearer the real one than the gap without.", "r²SCAN can choose the wrong magnetic order, or give one to a crystal that really has none."], "caution": "Some of these results are doubtful; see the notes after them.", "values": {"refractive_index_at_long_wavelengths": 1.98, "electronic_permittivity": 3.91, "refractive_index_at_589_nm": 2.2, "refractive_index_at_589_nm_by_polarisation": {"across c": 2.26, "along c": 2.08}, "birefringence_at_long_wavelengths": 0.011, "birefringence_at_589_nm": 0.177, "abbe_number": null, "onset_of_direct_absorption_at_1_per_μm_eV": 2.3, "onset_above_band_gap_eV": 0.09, "onset_of_direct_absorption_at_10_per_μm_eV": 2.44, "direct_absorption_at_589_nm_per_μm": 0, "efficiency_of_an_ideal_solar_cell_0.5_μm_thick_by_direct_absorption_percent": 15.7}, "structure": {"cell": {"a": 5.954, "c": 7.641}, "sites": [["K", "1a", 0, 0, 0], ["K", "2d", "1/3", "2/3", 0.316], ["Pu", "1b", 0, 0, 0.5], ["V", "2d", "1/3", "2/3", 0.7688], ["O", "2d", "1/3", "2/3", 0.9841], ["O", "6i", 0.1756, 0.8244, 0.6871]], "relaxed_in": "r²SCAN", "starting_structure": "a calculated one from the Alexandria database"}, "ground_state": {"method": "r²SCAN", "program": "dft", "energy_above_hull_meV_per_atom": 14, "magnetic_order": "ferromagnetic", "kind_of_order_is_decided_in_this_method": false}, "notes_on_the_results": {"notes": ["Spin–orbit coupling takes much of r²SCAN's gap, so this spectrum, which lacks it, may be far from the real one.", "Every transition is moved up by 1.63 eV, which makes the least direct gap 2.29 eV, as in HSE06. The band gap in HSE06 is 2.20 eV, and without phonons nothing is absorbed between the two.", "The transition across r²SCAN's least direct gap, at Γ, is weak: its Kane energy 2|p|²/m is 0.09 eV, as a mean over polarisations (0.14 across c and 0.00 along c). That is summed over the 2 transitions within about 0.03 eV of the lowest. No transition at that point up to 3.0 eV higher has a mean Kane energy of 1 eV.", "Some polarisation reaches 1 per μm at 2.29 eV, and at 2.45 eV all of them do, a spread of 0.16 eV. By axis, it is first reached at 2.29 eV across c and 2.45 eV along c.", "Up to 9 eV, the mean ε₂, smoothed by 0.1 eV, has 5 peaks, of which the lowest in energy and the most prominent are 2.5 at 2.7 eV, 2.2 at 3.5 eV, 4.1 at 6.2 eV and 3.2 at 7.7 eV.", "The mean index rises by 0.1125 from 656 to 486 nm, for an Abbe number of 10.7, which doesn't count, since the crystal absorbs at or near those wavelengths.", "Sunlight (AM1.5G) offers 10.5 mA/cm² above the band gap of 2.20 eV, of which a film 500 nm thick on a mirror, with no reflection at its front, absorbs 9.0 by direct transitions. With only the radiative loss of a perfect absorber with that gap, a film's efficiency would be 15.7%. That is as uncertain as the absorption near the edge.", "The shift exceeds the gap that it corrects, so the strength of the absorption near the edge is uncertain. Where that absorption is strong, the index is uncertain too, even at long wavelengths. In a magnet one shift for all transitions is crude, and those within an ion's own shell, which colour many such crystals, are missing. With Pu, spin–orbit coupling could lower the edge by anything from almost nothing to about 1.2 eV, and no value from this spectrum is corrected for that. If p, d or f levels of Pu form a band edge, spin–orbit coupling mixes them, which can brighten a weak or forbidden transition, though not one that parity forbids, and can shrink the spread between polarisations. r²SCAN misplaces the f levels of Pu, so the transitions from or to them are unreliable.", "The remaining notes are on the crystal's structure and ground state.", "The ground state's moments on plutonium are the spins alone, without the orbital moments that spin–orbit coupling brings. The real moments on plutonium, and their order, may be quite different, or they may vanish.", "The magnetic order is undecided, since the lowest states are too close to rank with confidence.", "The gap depends on the order: in r²SCAN and on the same k-points, another state, with opposed spins and no net moment, has a gap that is 0.05 eV wider."]}, "run_times": {"this_property": ["HSE06 single point with band energies, 2 runs (14 atoms, 36 k-points, bands at 4 k-points, spin-polarised): 78 s to 2.7 min each on 16 vCPUs (AMD EPYC).", "PBEsol+U single point, 2 runs (14 atoms, 18 k-points, spin-polarised): 5 to 6 s each on 4 vCPUs (AMD EPYC).", "PBEsol+U search for the lowest filling of the orbitals (14 atoms, 18 k-points, spin-polarised, light settings): 57 s on 4 vCPUs (AMD EPYC).", "r²SCAN single point with independent-particle optics, 2 runs (14 atoms, 384 k-points, spin-polarised): 21 s (1 k-point for the optics, 42 empty bands) and 9.1 min (70 empty bands, k·p interpolation between the k-points) on 16 vCPUs.", "Together these used 3.7 vCPU-hours."]}}